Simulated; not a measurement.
{"formula": "ZnAuF5", "space_group": "P-1", "property": "band gap under pressure", "method": {"name": "r²SCAN, from cells of slightly less and more volume with the shape and atoms relaxed, at 0 K", "program": "dft", "known_error": "In our tests of r²SCAN on nine mostly stiff crystals without moments, the gap's dE/d ln V was on average 1.0 eV from the measured one and its dE/dP 7 meV per GPa, though a soft crystal's error per GPa can be many times that."}, "notes": ["The slopes leave out spin–orbit coupling, which can change them.", "The remaining notes are on the crystal's structure and ground state.", "In our tests on compounds of Rh, Ir, Pd, Pt or Au with oxygen or a halogen, the gap in r²SCAN was typically 30 to 50% narrower than HSE06's, which may itself be too wide."], "caution": "Some of these results are doubtful; see the notes after them.", "values": {"gap_slope_with_pressure_meV_per_GPa": -6.0, "gap_slope_with_log_volume_eV": 0.19, "least_direct_gap_slope_with_log_volume_eV": 1.64, "hydrostatic_bulk_modulus_GPa": 31.9}, "structure": {"cell": {"a": 3.826, "b": 4.987, "c": 5.479, "alpha": 91.11, "beta": 98.07, "gamma": 109.31}, "sites": [["Zn", "1a", 0, 0, 0], ["Au", "1g", 0, 0.5, 0.5], ["F", "1d", 0.5, 0, 0], ["F", "2i", 0.1414, 0.3699, 0.8165], ["F", "2i", 0.1875, 0.2345, 0.3429]], "relaxed_in": "r²SCAN", "starting_structure": "a calculated one, made by putting other elements into a structure from the Materials Project or the Crystallography Open Database and relaxing it with the learned potential PET-OMat"}, "ground_state": {"method": "r²SCAN", "program": "dft", "energy_above_hull_meV_per_atom": 11, "band_gap_eV": 2.14, "band_gap_with_spin_orbit_eV": 2.17, "magnetic_order": "none"}, "notes_on_the_results": {"notes": ["With 2% less and more volume (steps of 0.02 in ln V), and the shape and atoms relaxed, the pressure changes by +0.69 and −0.59 GPa, which is a bulk modulus of 31.9 GPa. Each 1% of volume changes a by 0.06%, b by 0.56% and c by 0.16%, and the angles too.", "The r²SCAN gap changes by −4 meV when squeezed and by +3 meV when stretched, so dE/d ln V is 0.19 eV and dE/dP is −6.0 meV per GPa.", "The least direct gap changes by −32 meV when squeezed and by +33 meV when stretched, so its dE/d ln V is 1.64 eV and its dE/dP is −51.3 meV per GPa.", "A slope of under 1 eV in the volume is within the method's error, so even its sign is unsure."]}, "run_times": {"this_property": ["r²SCAN relaxation in a fixed cell, 11 runs (7 atoms, 420 k-points): from 8 s (1 step) to 24 s (4 steps) on 16 vCPUs (AMD EPYC), summing to 2.5 min.", "r²SCAN single point with band energies, 3 runs (7 atoms, bands at 102 k-points): from 7 s (90 k-points) to 8 s (96 k-points) on 4 vCPUs (AMD EPYC), summing to 23 s.", "Together these used 42 vCPU-minutes."]}}